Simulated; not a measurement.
{"formula": "MnBe2", "space_group": "P6_3/mmc", "property": "magnetic ground state among collinear orders", "method": {"name": "r²SCAN", "program": "dft", "known_error": "On metals of V to Ni other than oxides and halides in our tests, it told rightly whether a magnet has a net moment or is an antiferromagnet in 82 of 96, made strong magnets' net moments 14% too large on average, and gave moments to 13 of 22 that have no magnetic order. Its competing phases and elements may have used one too. Put on one zero, their energies agreed within 0.13 meV per atom in nine of ten, but about one magnetic run in fifty ended in another state."}, "notes": ["The moments are spins alone, and a site's is that within a sphere whose radius is about 0.4 of its atom's shortest bond.", "A label such as Be1 counts that element's sites, in the structure's order.", "r²SCAN can give a metal moments that are too large, or that the real one lacks, and can choose the wrong order.", "r²SCAN's large moments on Mn made several metals' volumes over 5% too large in our tests."], "caution": "Some of these results are doubtful; see the notes after them.", "values": {"magnetic_order": "antiferromagnetic", "kind_of_order_is_decided_in_this_method": true, "net_moment_μB_per_formula_unit": 0.0, "site_moments_μB": {"Mn": [3.08, -3.08], "Be1": [0.03, -0.03]}, "list_of_orders": [{"order": "the ground state's order (spins opposed in all of the Mn–Mn pairs at 2.61 Å and 2/3 at 2.64 Å)", "energy_meV_per_magnetic_atom": -223}, {"order": "spins opposed in none of the Mn–Mn pairs at 2.61 Å and all at 2.64 Å", "energy_meV_per_magnetic_atom": -193}, {"order": "spins opposed in all of the Mn–Mn pairs at 2.61 Å and none at 2.64 Å", "energy_meV_per_magnetic_atom": -46}, {"order": "spins opposed in none of the Mn–Mn pairs at 2.61 Å and 1/3 at 2.64 Å", "energy_meV_per_magnetic_atom": -27}, {"order": "parallel spins", "energy_meV_per_magnetic_atom": 0}]}, "structure": {"cell": {"a": 4.31, "c": 6.971}, "sites": [["Mn", "4f", "1/3", "2/3", 0.063], ["Be", "2a", 0, 0, 0], ["Be", "6h", 0.8316, 0.6632, 0.25]], "relaxed_in": "r²SCAN", "starting_structure": "a calculated one from the Materials Project"}, "ground_state": {"method": "r²SCAN", "program": "dft", "energy_above_hull_meV_per_atom": 0}, "notes_on_the_results": {"notes": ["By their coarse meshes of k-points, the list's energies can be several meV off.", "Spins are opposed in all of the Mn–Mn pairs at 2.61 Å and in 2/3 at 2.64 Å.", "This is the lowest state found from 21 collinear starts. The list's distances and energies, per Mn, are from rougher runs with fewer k-points, on one structure close to the final one. With the two compared states relaxed and with the full k-points, this state lies 226 meV per Mn below parallel spins. The list leaves out further states, from −0.9 up.", "In its magnetic order, a distortion strains the crystal by up to 1.0% and shifts atoms by up to 0.01 Å, which is averaged out in the structure that is given."]}}